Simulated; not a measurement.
{"formula": "Ru2VGa", "space_group": "Fm-3m", "property": "plasma frequency and Fermi velocity", "method": {"name": "r²SCAN", "program": "The DFT code and BoltzTraP2 26.3.1", "known_error": "In our tests on 28 metals, its plasma frequencies missed the measured ones by 13% in the median and were mostly too high, most of all in the magnets Fe and FeSn, at 1.7 and 2.6 times the measured."}, "notes": ["BoltzTraP2 interpolated the bands from 145 irreducible k-points. The sums over the Fermi surface are at 300 K, without spin–orbit coupling. The plasma frequency is Drude's, unscreened. All electrons are taken to have one mean free path λ, which isn't calculated. Correlations that make electrons heavier are left out."], "structure": {"cell": {"a": 5.973}, "sites": [["Ru", "8c", 0.25, 0.25, 0.25], ["V", "4a", 0, 0, 0], ["Ga", "4b", 0.5, 0.5, 0.5]], "relaxed_in": "r²SCAN", "starting_structure": "a calculated one from the Materials Cloud three-dimensional crystals database, as copied in the data set Massive Atomic Diversity"}, "values": {"plasma_frequency_eV": 2.13, "rms_fermi_velocity_1e5_m_per_s": 4.16, "resistivity_times_mean_free_path_1e-16_ohm_m2": 46.0}, "ground_state": {"method": "r²SCAN", "program": "dft", "energy_above_hull_meV_per_atom": 0, "magnetic_order": "none"}, "run_times": {"this_property": ["r²SCAN single point with band energies, 3 runs (4 atoms, 9×9×9 k-mesh): from 4 s (bands at 56 k-points) to 6 s (bands at 320 k-points) on 4 vCPUs, summing to 16 s.", "BoltzTraP2, band interpolation and Boltzmann transport, 2 runs (4 atoms, 5 bands): 6 s (56 irreducible k-points) and 6 s (145 irreducible k-points) on 4 vCPUs (AMD EPYC).", "Together these used 1.9 vCPU-minutes."]}}